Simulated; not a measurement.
{"formula": "Y5Pd2In4", "space_group": "Pbam", "property": "surface energy and work function", "of": {"face": "(1 0 0)", "termination": "Y, with In at 0.40 Å beneath it as cut"}, "method": {"name": "r²SCAN on a slab", "program": "dft", "known_error": "In our r²SCAN tests, work functions were 0.2 eV too low on average and up to 0.7 (37 faces of 16 crystals), and five elements' mean surface energies within 21% of measurement; compounds' are untested."}, "notes": ["The surface stress is rough: in our test on one face of a metal, it went from 0.8 to 1.9 N/m with the mesh and the thickness.", "The cut isn't flat, but goes round some atoms.", "The slab is bare and stoichiometric. A learned potential (PET-OMat) chose its cut and starting positions, from which r²SCAN relaxed it. A reconstruction may have been missed, and no other thickness was tried."], "values": {"surface_energy_J_per_m2": 1.2, "work_function_eV": 3.49, "tensile_surface_stress_averaged_over_directions_N_per_m": 0.7, "outer_atoms_move_out_from_slab_middle_A": {"Y": -0.36}}, "structure": {"cell": {"a": 8.063, "b": 18.204, "c": 3.655}, "sites": [["Y", "2a", 0, 0, 0], ["Y", "4g", 0.117, 0.4171, 0], ["Y", "4g", 0.241, 0.2193, 0], ["Pd", "4h", 0.0248, 0.3044, 0.5], ["In", "4h", 0.0786, 0.8497, 0.5], ["In", "4h", 0.2096, 0.5688, 0.5]], "relaxed_in": "r²SCAN", "starting_structure": "a calculated one from the Materials Project", "slab": {"atoms": 44, "thickness_A": 16.1, "surface_cell": {"a": 3.65, "b": 18.2, "gamma": 90.0}}}, "ground_state": {"method": "r²SCAN", "program": "dft", "energy_above_hull_meV_per_atom": 0, "magnetic_order": "none"}, "notes_on_the_results": {"notes": ["The cut breaks 18.0 Y–In (3.22 to 3.40 Å), 6.0 Y–Pd (2.96 Å), 3.0 In–In (3.33 Å), 3.0 Pd–In (3.30 Å) and 3.0 Y–Y (3.44 Å) bonds per nm², for the two new faces together.", "Another cut of this face gives 1.29 J/m²."]}, "run_times": {"this_property": ["The learned potential PET-OMat, first guess at the structure, which DFT may not use (22 atoms): 8 s on 4 vCPUs (AMD EPYC).", "The learned potential PET-OMat, screening and relaxations of candidate slabs, 4 runs (at most 112 atoms): from 44 s (1 face) to 3.5 min (14 faces) on 16 vCPUs, summing to 6.3 min.", "r²SCAN relaxation in a fixed cell, 6 runs (cell with vacuum): from 58 s (22 atoms, 50 k-points, 5 steps) to 2.2 min (44 atoms, 20 k-points, 6 steps) on 16 vCPUs (AMD EPYC), summing to 10 min.", "r²SCAN single point, 10 runs: from 20 s (22 atoms, 405 k-points) to 1.7 min (44 atoms, 45 k-points, cell with vacuum) on 16 vCPUs (AMD EPYC), summing to 11 min.", "Together these used 7.3 vCPU-hours.", "These runs were for 6 cuts of its faces together."]}}